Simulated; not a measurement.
{"formula": "Pb2InBr5", "space_group": "P2_1/c", "property": "refractive index and optical absorption", "method": {"name": "r²SCAN with spin–orbit coupling, by independent particles, with the shift that would give HSE06's gap without the coupling, and without excitons, local fields or phonons", "program": "dft", "known_error": "In our tests it missed 15 measured gaps of compounds of Tl, Pb or Bi by 0.4 eV on average, mostly too low, and eight refractive indices were 4% too high."}, "notes": ["Each transition is smeared by 0.1 eV, which limits how well an onset is placed.", "In our tests on five halides of Tl or Pb, HSE06's gap with the coupling was 0.4 to 1.0 eV narrower than the measured one.", "The remaining notes are on the crystal's structure and ground state.", "Without spin–orbit coupling, the gap in r²SCAN+rVV10 of a halide of Tl or Pb is typically about 10% too narrow.", "With spin–orbit coupling a gap in r²SCAN+rVV10 is usually too narrow, so it needn't be nearer the real one than the gap without."], "caution": "The crystal's structure or ground state is in some doubt; see the notes after the results.", "structure": {"cell": {"a": 9.242, "b": 8.26, "c": 12.989, "beta": 90.34}, "sites": [["Pb", "4e", 0.0086, 0.014, 0.1776], ["Pb", "4e", 0.2549, 0.0742, 0.4933], ["In", "4e", 0.4898, 0.5389, 0.3308], ["Br", "4e", 0.0435, 0.6662, 0.0961], ["Br", "4e", 0.225, 0.0365, 0.9986], ["Br", "4e", 0.2298, 0.6556, 0.8124], ["Br", "4e", 0.2342, 0.187, 0.7233], ["Br", "4e", 0.4567, 0.6764, 0.0877]], "relaxed_in": "r²SCAN+rVV10", "starting_structure": "a calculated one from the Materials Cloud three-dimensional crystals database, as copied in the data set Massive Atomic Diversity"}, "values": {"refractive_index_at_long_wavelengths": 2.46, "electronic_permittivity": 6.06, "refractive_index_at_589_nm": 2.69, "refractive_index_at_589_nm_by_polarisation": {"along c": 2.66, "along b": 2.67, "along a": 2.75}, "birefringence_at_long_wavelengths": 0.055, "birefringence_at_589_nm": 0.085, "abbe_number": null, "onset_of_direct_absorption_at_1_per_μm_eV": 2.68, "onset_above_band_gap_eV": 0.06, "onset_of_direct_absorption_at_10_per_μm_eV": 2.9, "direct_absorption_at_589_nm_per_μm": 0, "efficiency_of_an_ideal_solar_cell_0.5_μm_thick_by_direct_absorption_percent": 9.1}, "ground_state": {"method": "r²SCAN+rVV10", "program": "dft", "energy_above_hull_meV_per_atom": 0, "magnetic_order": "none"}, "notes_on_the_results": {"notes": ["Every transition is moved up by 0.38 eV, which without the coupling would make the least direct gap 3.08 eV, as in HSE06. The coupling narrows r²SCAN's least direct gap by 0.44 eV, to 2.26 eV, which the shift makes 2.64 eV. It narrows r²SCAN's band gap by 0.46 eV, and the same change turns the 3.08 eV in HSE06 into 2.62 eV.", "Some polarisation reaches 1 per μm at 2.64 eV, and at 2.72 eV all of them do, a spread of 0.08 eV. The first polarisation lies at 6° from a and the last nearly perpendicular to the ab plane, 89° apart.", "Up to 10 eV, the mean ε₂, smoothed by 0.1 eV, has a peak of 9.1 at 4.4 eV.", "The mean index rises by 0.2717 from 656 to 486 nm, for an Abbe number of 6.2, which doesn't count, since the crystal absorbs at or near those wavelengths.", "Sunlight (AM1.5G) offers 4.8 mA/cm² above the band gap of 2.62 eV, of which a film 500 nm thick on a mirror, with no reflection at its front, absorbs 4.2. With only the radiative loss of a perfect absorber with that gap, a film's efficiency would be 9.1%.", "Without the coupling, by the same functional and shift, absorption would reach 1 per μm at 3.27 eV, which is 0.19 eV above its band gap of 3.08 eV; the spread between polarisations would be 0.19 eV; the index at 589 nm would be 2.55; the Abbe number would be 11.1; a film's efficiency would be 2.6%.", "The remaining notes are on the crystal's structure and ground state.", "An estimate puts this formula's other structure higher. It rests on a stored DFT result in the DFT code's r²SCAN, shifted by a fit to the scale of the DFT code's r²SCAN+rVV10. Only the shift depends on a structure that a learned potential relaxed.", "The ground state's band edges weren't searched for again with spin–orbit coupling, so its gap with that may be too wide."]}, "run_times": {"this_property": ["r²SCAN single point (32 atoms, 12 k-points): 29 s on 4 vCPUs (AMD EPYC).", "r²SCAN single point (32 atoms, 48 k-points): 19 s on 16 vCPUs (AMD EPYC).", "r²SCAN single point with band energies, 3 runs (32 atoms, 12 k-points): from 15 s (bands at 11 k-points) to 34 s (bands at 43 k-points) on 16 vCPUs (AMD EPYC), summing to 65 s.", "HSE06 single point with band energies (32 atoms, 8 k-points, bands at 7 k-points): 47 s on 32 vCPUs (AMD EPYC).", "r²SCAN+SOC single point with band energies (32 atoms, 12 k-points, with a search for the band edges over many further k-points): 39 s on 16 vCPUs (AMD EPYC).", "r²SCAN+SOC single point with independent-particle optics (32 atoms, 18 k-points, 144-point k-mesh for the optics, 648 bands): 17 min on 16 vCPUs (AMD EPYC).", "r²SCAN single point with independent-particle optics, 2 runs (32 atoms, 18 k-points, 324 bands): 78 s (k·p interpolation between the k-points) and 2.4 min (144-point k-mesh for the optics) on 16 vCPUs (AMD EPYC).", "Together these used 6.4 vCPU-hours."]}}